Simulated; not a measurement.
{"formula": "Ca(HSeO4)2·H2O", "space_group": "P2_1/c", "property": "relaxed structure and formation energy", "method": {"name": "r²SCAN+rVV10", "program": "dft", "known_error": "On molecular and organic crystals with hydrogen in our tests, none with a Hubbard U, it put 14 formation energies 0.1 eV per atom below their measured enthalpies, and made volumes 5% too small, on average. Its competing phases and elements may have used any of our builds. Put on one zero, their energies agreed within 0.13 meV per atom in nine of ten, but about one magnetic run in fifty ended in another state."}, "notes": ["The hull is built from a list of measured and predicted phases of these elements, in the same method. Most of those were relaxed by a learned potential and then loosely by DFT, which in a few left the potential's cell as it was.", "The formation energy leaves out zero-point energy, which matters with so much hydrogen.", "A label such as H1 counts that element's sites, in the structure's order.", "The formation energy is relative to fcc Ca, H₂ molecules, trigonal Se and O₂ molecules.", "Our list of phases has no other structure of this formula, so none was compared.", "The gap in r²SCAN+rVV10 is typically 20 to 30% too narrow, by our tests."], "values": {"formation_energy_eV_per_atom": -1.26, "energy_above_hull_meV_per_atom": 1, "cohesive_energy_eV_per_atom": 3.92, "band_gap_eV": 4.44, "gap_is_direct": true, "least_direct_gap_eV": 4.44, "density_g_per_cm3": 3.33, "volume_Å3_per_atom": 10.79, "magnetic_order": "none", "dimensions_of_bonding": 1, "is_polar": false, "nearest_neighbours_Å": {"H–O": 0.98, "Se–O": 1.61, "Ca–O": 2.33}, "neighbours": {"Ca": "8 O at 2.33 to 2.72 Å", "H1 and H2": "1 O at 0.98 Å, facing 1 O at 1.86 to 1.94 Å (O–H···O 170 to 174°)", "H3 and H4": "1 O at 1.00 to 1.02 Å, facing 1 O at 1.64 to 1.67 Å (O–H···O 171 to 173°)", "Se1 and Se2": "4 O at 1.61 to 1.72 Å [SeO₄ tetrahedron, angles 103 to 116°]", "O1, O2, O6, O8 and O9": "1 Se at 1.61 to 1.64 Å and 1 Ca at 2.33 to 2.44 Å", "O3": "1 Se at 1.64 Å and 2 Ca at 2.42 and 2.72 Å", "O4 and O7": "1 H at 1.00 to 1.02 Å and 1 Se at 1.71 to 1.72 Å", "O5": "2 H at 0.98 Å (105° apart) and 1 Ca at 2.51 Å"}, "lowest_mixture_of_other_formulas": [{"formula": "(H3O)HSeO4", "space_group": "Pbca", "share_of_atoms": 0.625, "formation_energy_eV_per_atom": -0.89, "structure_is_from": "the Materials Project"}, {"formula": "CaSeO4", "space_group": "I4_1/a", "share_of_atoms": 0.375, "formation_energy_eV_per_atom": -1.879, "structure_is_from": "the Materials Project"}], "energy_above_that_mixture_meV_per_atom": 1}, "structure": {"cell": {"a": 5.743, "b": 14.903, "c": 8.072, "beta": 92}, "sites": [["Ca", "4e", 0.2221, 0.1038, 0.0766], ["H", "4e", 0.1471, 0.2003, 0.5001], ["H", "4e", 0.1627, 0.205, 0.6919], ["H", "4e", 0.2586, 0.5086, 0.9639], ["H", "4e", 0.4861, 0.7043, 0.9083], ["Se", "4e", 0.239, 0.5765, 0.2193], ["Se", "4e", 0.2787, 0.6324, 0.7089], ["O", "4e", 0.0041, 0.6358, 0.1824], ["O", "4e", 0.0235, 0.665, 0.6385], ["O", "4e", 0.2041, 0.5259, 0.3972], ["O", "4e", 0.2462, 0.0119, 0.5818], ["O", "4e", 0.2348, 0.2281, 0.5925], ["O", "4e", 0.2743, 0.5258, 0.7596], ["O", "4e", 0.3146, 0.6887, 0.8929], ["O", "4e", 0.4783, 0.6338, 0.2164], ["O", "4e", 0.4962, 0.6589, 0.5971]], "relaxed_in": "r²SCAN+rVV10", "before_relaxation": {"source": "a calculated one from the Materials Project", "space_group": "P2_1/c", "cell": {"a": 5.911, "b": 15.454, "c": 8.334, "beta": 92.11}, "sites": [["Ca", "4e", 0.2266, 0.1033, 0.0753], ["H", "4e", 0.1588, 0.2053, 0.5004], ["H", "4e", 0.1725, 0.2073, 0.6876], ["H", "4e", 0.2535, 0.5081, 0.9778], ["H", "4e", 0.4653, 0.7081, 0.8999], ["Se", "4e", 0.2369, 0.5751, 0.2274], ["Se", "4e", 0.274, 0.6305, 0.7052], ["O", "4e", 0.0047, 0.6332, 0.1911], ["O", "4e", 0.0229, 0.663, 0.6336], ["O", "4e", 0.2053, 0.5256, 0.4025], ["O", "4e", 0.2426, 0.0126, 0.5915], ["O", "4e", 0.2428, 0.2317, 0.5917], ["O", "4e", 0.2709, 0.5264, 0.7585], ["O", "4e", 0.3026, 0.688, 0.886], ["O", "4e", 0.4746, 0.6304, 0.2219], ["O", "4e", 0.4923, 0.6575, 0.5987]]}}, "notes_on_the_results": {"notes": ["DFT reaches this structure both by itself and after a learned potential has taken the relaxation's first steps. No distortion of lower symmetry was looked for, except any that an order of spins or orbitals brings, so the crystal may be unstable against one.", "Through its 8 O, Ca shares edges with 1 Ca and 1 Se, and corners with 5 Se. Through its 4 O, Se1 shares an edge with 1 Ca, and corners with 2 Ca. Through its 4 O, Se2 shares corners with 3 Ca.", "The strongest bonds, judged by their lengths, form chains, and the shortest contact between those is H–O at 1.64 Å. Between atoms other than H it is O–O at 2.65 Å.", "The relaxed crystal is itself among the listed phases, one from the Materials Project, and the Materials Project or the COD lists a sample in its space group.", "No moments survive from a start with parallel spins.", "The band gap is direct, at Γ."]}, "run_times": {"relaxation_and_ground_state": ["The learned potential PET-MAD, first guess at the structure, which DFT may not use (64 atoms): 29 s on 4 vCPUs (AMD EPYC).", "r²SCAN+rVV10 single point, 2 runs (64 atoms, 12 k-points, spin-polarised): 15 s each on 16 vCPUs (AMD EPYC).", "r²SCAN+rVV10 relaxation, 4 runs (64 atoms): from 18 s (12 k-points, 5 steps) to 30 s (12 k-points, 11 steps) on 16 vCPUs, summing to 97 s.", "r²SCAN+rVV10 single point with band energies, 2 runs (64 atoms, 18 k-points): 15 s (bands at 5 k-points) and 38 s (bands at 46 k-points) on 16 vCPUs (AMD EPYC).", "Together these used 50 vCPU-minutes."]}}